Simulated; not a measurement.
{"formula": "MgV3O6", "space_group": "P1", "property": "electronic permittivity and Born charges", "method": {"name": "HSE06 perturbation theory, with the ions held, on the structure from r²SCAN+U (U = 1 eV on V), in its magnetic order", "program": "dft", "known_error": "In our tests of HSE06 on 15 magnetic insulators, beside four in which it gave no value or didn't finish, the electronic permittivity was typically 6% from the measured one, and no crystal's mean error was much over 10%, except in two compounds of Eu, whose values were 20 and 51% too high."}, "notes": ["The indices and the reflectance, at normal incidence, hold well below the gap and above the vibrations, and the polarisability is by Clausius and Mossotti's relation. A single permittivity is a mean over directions, and the single index and the reflectance follow from the mean electronic permittivity. The principal indices are listed lowest first, and the birefringence is their spread.", "Tensors have x along a and y in the plane of a and b, and a Born tensor is that of the atom at its site's listed position, with a row for each direction of the field. An element's sites are numbered in the structure's order.", "The structure's stability wasn't tested in HSE06.", "The remaining notes are on the crystal's structure and ground state.", "In our tests on oxides, the gap in r²SCAN with a U missed measured ones by 0.5 eV on average, and was about as often too wide as too narrow.", "r²SCAN+U can choose the wrong magnetic order, or give one to a crystal that really has none."], "caution": "Some of these results are doubtful; see the notes after them.", "structure": {"cell": {"a": 5.068, "b": 4.995, "c": 5.375, "alpha": 105.96, "beta": 104.71, "gamma": 111.2}, "sites": [["Mg", "1a", 0, 0, 0], ["V", "1a", 0.4508, 0.5509, 0.5042], ["V", "1a", 0.6522, 0.3981, 0.9883], ["V", "1a", 0.8286, 0.2012, 0.4721], ["O", "1a", 0.0233, 0.4011, 0.2527], ["O", "1a", 0.2758, 0.3349, 0.6969], ["O", "1a", 0.4467, 0.2172, 0.2246], ["O", "1a", 0.6277, 0.9773, 0.6977], ["O", "1a", 0.746, 0.8005, 0.222], ["O", "1a", 0.8384, 0.5692, 0.7342]], "relaxed_in": "r²SCAN+U (U = 1 eV on V)", "starting_structure": "a calculated one from the Materials Project"}, "values": {"electronic_permittivity": 4.91, "refractive_index": 2.22, "principal_refractive_indices": [2.125, 2.15, 2.368], "birefringence": 0.243, "reflectance_below_the_gap": 0.143, "electronic_polarisability_Å3_per_formula_unit": 15.2, "electronic_permittivity_tensor": [[4.69, -0.2, -0.2], [-0.2, 5.17, 0.48], [-0.2, 0.48, 4.89]], "born_charges_e": [{"site": "Mg", "mean": 2.08, "tensor": [[1.76, 0.3, 0.05], [0.47, 2.06, 0.25], [0.18, 0.21, 2.42]]}, {"site": "V1", "mean": 4.33, "tensor": [[4.38, 0.2, 0.26], [0.1, 4.59, 0.72], [0.05, 0.67, 4.03]]}, {"site": "V2", "mean": 3.64, "tensor": [[3.1, -0.75, 0.11], [-1.19, 3.08, 0.12], [0.03, -0.24, 4.74]]}, {"site": "V3", "mean": 3.43, "tensor": [[3.66, -0.62, -0.43], [-0.15, 3.85, 0.38], [-0.49, 0.56, 2.78]]}, {"site": "O1", "mean": -2.37, "tensor": [[-2.89, 0.03, -1.33], [-0.15, -1.93, 0.47], [-0.84, 0.16, -2.29]]}, {"site": "O2", "mean": -2.17, "tensor": [[-2.36, -0.5, -0.46], [-0.54, -1.8, 0.62], [-0.87, 0.84, -2.34]]}, {"site": "O3", "mean": -2.08, "tensor": [[-2.3, 0.49, 0.4], [0.18, -1.58, 0.09], [0.55, -0.32, -2.34]]}, {"site": "O4", "mean": -2.41, "tensor": [[-1.36, 0.03, 0.29], [0.32, -3.6, -1.45], [0.36, -0.82, -2.28]]}, {"site": "O5", "mean": -2.19, "tensor": [[-1.5, 0.33, 0.63], [0.39, -2.76, -0.87], [0.77, -0.88, -2.3]]}, {"site": "O6", "mean": -2.27, "tensor": [[-2.5, 0.48, 0.47], [0.57, -1.91, -0.33], [0.27, -0.17, -2.41]]}]}, "ground_state": {"method": "r²SCAN+U", "program": "dft", "energy_above_hull_meV_per_atom": 95, "magnetic_order": "ferromagnetic"}, "notes_on_the_results": {"notes": ["Where the gap without exact exchange is narrow or closed, as it is here, HSE06's electronic permittivity can be far off.", "The remaining notes are on the crystal's structure and ground state.", "Another structure of this formula, one from the Materials Project in space group P1 too but with its atoms arranged differently, lies 17 meV per atom below the crystal."]}, "run_times": {"this_property": ["HSE06 single point (10 atoms, 80 k-points, spin-polarised): 6.3 min on 16 vCPUs (AMD EPYC).", "HSE06 DFPT permittivity and Born charges with their ground state (10 atoms, 80 k-points, spin-polarised): 23 min on 32 vCPUs (AMD EPYC).", "Together these used 14 vCPU-hours."]}}